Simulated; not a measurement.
{"formula": "LaCu2Si2", "space_group": "I4/mmm", "property": "surface energy and work function", "of": {"face": "(1 0 1)", "terminations": ["La, with Cu at 0.96 Å beneath it as cut", "Cu, with Si at 0.48 Å beneath it as cut"]}, "method": {"name": "r²SCAN on a slab", "program": "dft", "known_error": "In our r²SCAN tests, work functions were 0.2 eV too low on average and up to 0.7 (37 faces of 16 crystals), and five elements' mean surface energies within 21% of measurement; compounds' are untested."}, "notes": ["The surface stress is rough: in our test on one face of a metal, it went from 0.8 to 1.9 N/m with the mesh and the thickness.", "The cut breaks 18.0 La–Cu (3.23 Å), 18.0 La–Si (3.18 Å), 9.0 Cu–Cu (2.94 Å) and 9.0 Cu–Si (2.42 Å) bonds per nm², for the two new faces together.", "The slab's two sides differ, so its energy and stress are their means, and any pair of numbers is in the order of the terminations.", "The slab is bare and stoichiometric. A learned potential (PET-OMat) chose its cut and starting positions, from which r²SCAN relaxed it, with its middle held. A reconstruction may have been missed, and no other thickness was tried."], "caution": "The crystal's structure or ground state is in some doubt; see the notes after the results.", "structure": {"cell": {"a": 4.153, "c": 9.875}, "sites": [["La", "2a", 0, 0, 0], ["Cu", "4d", 0, 0.5, 0.25], ["Si", "4e", 0, 0, 0.3765]], "relaxed_in": "r²SCAN", "starting_structure": "a calculated one from the Materials Project", "slab": {"atoms": 20, "thickness_A": 15.3, "surface_cell": {"a": 4.15, "b": 5.74, "gamma": 111.2}}}, "values": {"mean_surface_energy_J_per_m2": 1.57, "work_function_eV": [1.88, 4.82], "mean_tensile_surface_stress_averaged_over_directions_N_per_m": 1.1, "outer_atoms_move_out_from_slab_middle_A": [{"La": -0.17}, {"Cu": -0.37}]}, "ground_state": {"method": "r²SCAN", "program": "dft", "energy_above_hull_meV_per_atom": 0, "magnetic_order": "none"}, "notes_on_the_results": {"notes": ["Another cut of this face gives 1.5 J/m².", "The remaining notes are on the crystal's structure and ground state.", "Learned potentials relaxed some other structures of this formula and put them higher, and DFT didn't calculate them, so one may still be lower."]}, "run_times": {"this_property": ["The learned potential PET-OMat, first guess at the structure, which DFT may not use (5 atoms): 9 s on 4 vCPUs (AMD EPYC).", "The learned potential PET-OMat, screening and relaxations of candidate slabs, 3 runs (at most 112 atoms): from 30 s (1 face) to 1.9 min (13 faces) on 16 vCPUs (AMD EPYC), summing to 3.0 min.", "r²SCAN relaxation in a fixed cell, 4 runs (cell with vacuum): from 25 s (30 atoms, 45 k-points, 5 steps) to 63 s (40 atoms, 35 k-points, 5 steps) on 16 vCPUs (AMD EPYC), summing to 3.1 min.", "r²SCAN single point, 6 runs: from 20 s (10 atoms, 1,372 k-points) to 73 s (40 atoms, 70 k-points, cell with vacuum) on 16 vCPUs (AMD EPYC), summing to 4.5 min.", "r²SCAN single point, 2 runs (5 atoms): 42 s (3,332 k-points) and 58 s (2,548 k-points) on 4 vCPUs (AMD EPYC).", "Together these used 3.0 vCPU-hours.", "These runs were for 4 cuts of its faces together."]}}